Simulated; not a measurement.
{"formula": "NiIr", "space_group": "C2/m", "property": "relaxed structure and formation energy", "method": {"name": "r²SCAN", "program": "our DFT code", "known_error": "On magnetic metals in our tests, it missed measured formation enthalpies by 0.08 eV per atom and volumes by 2% on average. Its competing phases and elements may have used any of our builds. Put on one zero, their energies agreed within 0.13 meV per atom in nine of ten, but about one magnetic run in fifty ended in another state."}, "notes": ["A learned potential took the relaxation's first steps, and DFT finished it. No distortion of lower symmetry was looked for, except any that an order of spins or orbitals brings, so the crystal may be unstable against one.", "The values with spin–orbit coupling rest on a further run, with no atom moved and the spins started along c. All the others leave it out. In our tests on six compounds, our DFT code and VASP differed by 0.01 eV per atom on average in the coupling's effect on the formation energy.", "The hull is built from a list of measured and predicted phases of these elements, in the same method. Most of those were relaxed by a learned potential and then loosely by DFT, which in a few left the potential's cell as it was.", "In our tests the cohesive energies of 22 transition metals missed by 0.4 eV per atom on average, and a compound carries its elements' errors in proportion.", "The states at the Fermi level are averaged over about 0.1 eV.", "The formation energy is relative to ferromagnetic fcc Ni and fcc Ir."], "caution": "Some of these results are doubtful; see the notes after them.", "structure": {"cell": {"a": 9.472, "b": 2.696, "c": 4.396, "beta": 116.8}, "sites": [["Ni", "4i", 0.1273, 0, 0.2993], ["Ir", "4i", 0.3769, 0, 0.1997]], "relaxed_in": "r²SCAN", "before_relaxation": {"source": "a calculated one from the Alexandria database", "space_group": "C2/m", "cell": {"a": 9.621, "b": 2.704, "c": 4.447, "beta": 117.41}, "sites": [["Ni", "4i", 0.1264, 0, 0.2971], ["Ir", "4i", 0.3768, 0, 0.1995]]}}, "values": {"formation_energy_eV_per_atom": 0.031, "energy_above_hull_meV_per_atom": 52, "cohesive_energy_eV_per_atom": 5.86, "band_gap_eV": 0.0, "states_at_fermi_level_per_eV_per_atom": 1.01, "unenhanced_sommerfeld_coefficient_mJ_per_K2_per_mol_of_atoms": 2.38, "density_g_per_cm3": 16.64, "volume_Å3_per_atom": 12.52, "magnetic_order": "antiferromagnetic", "kind_of_order_is_decided_in_this_method": true, "net_moment_μB_per_formula_unit": 0.0, "formation_energy_with_spin_orbit_eV_per_atom": 0.019, "band_gap_with_spin_orbit_eV": 0.0, "states_at_fermi_level_with_spin_orbit_per_eV_per_atom": 1.06, "dimensions_of_bonding": 3, "is_polar": false, "nearest_neighbours_Å": {"Ni–Ir": 2.56}, "neighbours": {"Ni": "7 Ir (2 at 2.56, 3 at 2.59 and 2 at 2.60 Å) and 5 Ni (2 at 2.58, 1 at 2.65 and 2 at 2.70 Å) [anticuboctahedron]", "Ir": "7 Ni (2 at 2.56, 3 at 2.59 and 2 at 2.60 Å) and 5 Ir (3 at 2.62 and 2 at 2.70 Å) [anticuboctahedron]"}, "lowest_mixture_of_other_formulas": [{"formula": "NiIr2", "space_group": "Immm", "share_of_atoms": 0.75, "formation_energy_eV_per_atom": -0.007, "structure_is_from": "Alexandria"}, {"formula": "Ni", "share_of_atoms": 0.25}], "energy_above_that_mixture_meV_per_atom": 37}, "notes_on_the_results": {"notes": ["The crystal lies 52 meV per atom above another structure of this formula, one from Alexandria in space group I4_1/amd. That structure has a formation energy of −0.021 eV per atom and 12.4 Å³ per atom, and is listed with 4 atoms in its primitive cell. On its own mesh of k-points, that structure's gap is zero in r²SCAN.", "DFT often gives a metal weak moments that the real one lacks, so this one's may not be real."]}, "run_times": {"relaxation_and_ground_state": ["The learned potential PET-OMat, first guess at the structure, which DFT may not use (4 atoms): 13 s on 4 vCPUs (AMD EPYC).", "Our DFT code, r²SCAN single point, 7 runs: from 6 s (4 atoms, 648 k-points, light settings) to 16 s (8 atoms, 324 k-points, spin-polarised, light settings) on 4 vCPUs (AMD EPYC), summing to 83 s.", "Our DFT code, r²SCAN single point, 9 runs (8 atoms, spin-polarised): from 5 s (384 k-points, light settings) to 32 s (2,160 k-points) on 16 vCPUs, summing to 1.8 min.", "Our DFT code, r²SCAN relaxation, 4 runs (spin-polarised): from 10 s (8 atoms, 432 k-points, 5 steps) to 54 s (4 atoms, 4,096 k-points, 6 steps) on 16 vCPUs (AMD EPYC), summing to 2.0 min.", "Our DFT code, r²SCAN single point with band energies (8 atoms, 2,160 k-points, bands at 614 k-points, spin-polarised): 42 s on 16 vCPUs (AMD EPYC).", "Our DFT code, r²SCAN single point with density of states (8 atoms, 225 k-points, 1,800-point k-mesh for the density of states, spin-polarised): 29 s on 16 vCPUs (Intel Xeon).", "Our DFT code, r²SCAN+SOC single point with density of states (8 atoms, 225 k-points, 1,800-point k-mesh for the density of states): 59 s on 16 vCPUs (AMD EPYC).", "Together these used 1.7 vCPU-hours."]}}